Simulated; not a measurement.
{"property": "migration barrier of a dopant or an impurity", "host": "YF3", "host_structure": "orthorhombic", "guest": "Sn", "defect": "interstitial Sn", "charge": 4, "unpaired_electrons": 0, "choice_of_charge": "A rough first look in r²SCAN tried the charges +4, +2 and 0. This one was taken as the lowest of those over part of the gap. It needn't be the stable one at a given Fermi level.", "definition": "The highest point of the lowest path that was found on which the guest can travel without end in at least one direction, counted from the defect's lowest form (a form is a relaxed local minimum), at a fixed charge and spin. As for diffusion in equilibrium, the path needn't pass through that form, though a guest that starts there has to get out of it first. The guest may take a host atom's site while that atom stays beside it (within 3.3 Å for the lowest form, unless the path has a lower one, and about 4.6 Å on the way, or 0.3 Å more in the larger cell). It leaves out the energy to form the defect, and any trapping at others.", "method": "Plane-wave PAW DFT in our DFT code, on the host's r²SCAN lattice, with the supercell fixed and all atoms free. Forms were relaxed from many starts and joined by climbing-image elastic bands, in r²SCAN at 420 eV, in 64 sites with one mean-value k-point. The search then went on from its low forms and hops in 256 sites with the Γ point. In all it took 149 relaxations and 137 bands in r²SCAN. r²SCAN's barrier is from single points on the deciding structures, at 520 eV with one mean-value k-point. HSE06's adds to each of those the change from r²SCAN to HSE06 in the 64-site cell, where both relaxed the forms and the bands. HSE06 had no search of its own. The barrier has no spin polarisation. Single points at 420 eV, with the searches' k-points, then tested the lowest form and the highest saddle against r²SCAN's triplet and, if that lay under 2.5 eV above, against a start with opposite spins. Warnings about magnetism can come from those. A charged cell has a uniform background, and no correction, which would nearly cancel in a barrier. There is no zero-point, thermal, spin–orbit or added dispersion term.", "known_errors": "Against measured barriers of interstitials, r²SCAN missed 13 in covalent semiconductors, mostly silicon, by 0.11 eV on average (at worst 0.75 too low); 5 of H, Li and He in TiO₂, SnO₂ and In₂O₃ by 0.42 eV on average (at worst 1.15 too low); and 10 loosely measured ones, most in nitrides, by 0.43 eV on average (at worst 1.15 too low). HSE06 did about as well. None was of a halogen or in HfO₂, ZrO₂ or Al₂O₃, and a measured barrier can include trapping or be along a harder direction. The search can miss a lower form or path. A second one, with other random starts and twice the effort, moved 3 of 97 barriers by over 0.1 eV. VASP, on the same structures, came within 0.02 eV of 18 r²SCAN barriers of closed-shell defects in hosts with a gap, on average, and 0.11 at worst.", "migration_barrier_eV": {"r2SCAN": 1.31, "HSE06": 1.34}, "r2SCAN_barrier_is_for_travel": "along [0 1 0]", "directions": {"about": "These are r²SCAN's as relaxed, and those by extent count from form A. Directions and planes are in the conventional cell, and stand for their equivalents, which together may span more dimensions than one path does. All but the lowest had a lighter search, and so are upper bounds.", "r2SCAN_barriers_by_extent_of_travel_eV": {"along [0 1 0]": 1.31, "in all three dimensions": 1.88}}, "path": {"about": "Structures and energies here are r²SCAN's as relaxed, before the final single points, and energies count from form A. A letter stands for all of a form's copies by symmetry, and a hop may be taken either way. Up to five of the lowest forms are listed, with those on the path. Other atoms than those named may lie well off their sites.", "forms": {"A": {"r2SCAN_energy_eV": 0.0, "is": "Sn between the sites. Nearest to the guest are 8 F at 1.98 to 2.19 Å."}, "B": {"r2SCAN_energy_eV": 0.0, "is": "Sn between the sites. Nearest to the guest are 8 F at 1.99 to 2.28 Å."}, "C": {"r2SCAN_energy_eV": 0.07, "is": "Sn between the sites. Nearest to the guest are 7 F at 1.94 to 2.18 Å."}, "D": {"r2SCAN_energy_eV": 0.13, "is": "Sn between the sites. Nearest to the guest are 6 F at 1.94 to 1.96 Å."}, "E": {"r2SCAN_energy_eV": 0.16, "is": "Sn between the sites, with a displaced Y atom 3.1 Å from it. Nearest to the guest are 7 F at 1.96 to 2.09 Å."}, "F": {"r2SCAN_energy_eV": 1.24, "is": "Sn between the sites. Nearest to the guest are 8 F at 1.92 to 2.18 Å."}}, "hops": [{"hop": 1, "between": ["C", "A"], "largest_moves": "F by 0.9 Å", "r2SCAN_energies_along_it_eV": [0.07, 0.1, 0.12, 0.07, 0.0]}, {"hop": 2, "between": ["C", "D"], "largest_moves": "F by 0.5 Å", "r2SCAN_energies_along_it_eV": [0.07, 0.1, 0.14, 0.13, 0.13]}, {"hop": 3, "between": ["C", "B"], "largest_moves": "F by 1.2 Å", "r2SCAN_energies_along_it_eV": [0.07, 0.13, 0.24, 0.07, 0.0]}, {"hop": 4, "between": ["F", "B"], "largest_moves": "Sn by 1.6 Å and F by 1.2 Å", "r2SCAN_energies_along_it_eV": [1.24, 1.31, 1.26, 1.21, 1.01, 0.49, 0.28, 0.24, 0.12, 0.0], "is_the_highest": true}], "a_sequence_of_hops_that_repeats": [1, 2, 2, 3, 4, 4, 3, 1], "at_the_highest_saddle": "Nearest to the guest are 7 F at 1.91 to 2.08 Å."}, "r2SCAN_as_relaxed_by_sites_in_the_supercell_eV": {"64": 1.56, "256": 1.31, "64, for the larger cell's form and saddle": 1.56}, "structures": {"about": "The cells are the host's r²SCAN ones. The atoms are those within 4.5 Å of the guest, in Å from it, as r²SCAN relaxed them. The saddle needn't lie beside the lowest form.", "space_group": "Pnma (62)", "conventional_cell_ang": [[6.374, 0.0, 0.0], [0.0, 6.862, 0.0], [0.0, 0.0, 4.377]], "supercell_ang": [[12.748, 0.0, -8.754], [-12.748, 0.0, -8.754], [0.0, 13.723, 8.754]], "lowest_form": ["Sn 0.00 0.00 0.00", "F -0.40 1.53 -1.19", "F 0.23 -1.96 0.17", "F 1.96 0.29 0.19", "F -1.61 -0.19 1.16", "F 0.85 -0.59 -1.81", "F -1.72 -0.57 -1.09", "F -0.43 1.84 1.07", "F 0.64 -0.40 2.05", "Y -2.60 1.69 -0.07", "Y 1.38 1.78 2.35", "Y -0.98 -2.14 2.33", "Y 2.46 -2.14 -0.80", "F -0.98 0.22 -3.34", "F 2.18 2.76 0.37", "Y -1.03 -2.02 -2.76", "Y 0.80 1.65 -3.14", "F 0.90 -3.12 -2.09", "F -2.12 -3.11 -0.96", "F 2.87 1.52 -2.16", "F 3.22 -1.85 1.38", "F 1.04 -3.16 2.32", "F -3.13 -2.10 1.50", "F -0.23 1.53 3.76", "F -4.18 0.19 0.12", "F -2.20 -0.66 3.53", "F -3.32 1.49 -2.12", "F -3.32 1.59 2.12", "F 1.01 3.62 -2.01", "F 4.12 -0.64 -0.93", "F 3.45 1.41 2.16", "F -2.12 3.69 -0.79", "Y 4.06 1.56 -0.21", "F -1.09 -4.08 1.28", "F -1.14 2.85 -3.19"], "highest_saddle": ["Sn 0.00 0.00 0.00", "F 1.51 0.35 -1.11", "F -1.37 -1.08 0.92", "F -1.27 1.35 0.83", "F -1.55 0.21 -1.33", "F 1.35 -1.06 1.12", "F -0.04 -1.64 -1.28", "F 1.13 1.18 1.29", "F -0.12 2.20 -1.46", "Y -0.56 0.35 2.96", "Y 0.12 0.46 -3.06", "Y 3.32 0.26 0.30", "F 0.52 -3.31 0.49", "F -0.20 -1.87 2.87", "Y -3.42 0.26 0.33", "F 2.96 -1.85 -0.60", "F 1.80 -1.05 -2.99", "Y -1.60 -3.33 -0.25", "F -2.67 0.28 2.66", "F 2.90 2.40 -0.42", "F 0.61 3.71 0.46", "F -0.25 2.52 2.82", "F -3.33 -1.82 -0.52", "F 1.97 1.68 -2.97", "F -3.28 2.32 -0.52", "Y -1.56 3.79 -0.26", "Y 1.71 -3.18 -2.01", "F -1.40 -0.96 -3.78", "F 1.05 0.28 4.23", "Y 1.59 -3.25 2.49", "F -1.53 1.59 -3.82", "F -2.54 -3.18 1.82", "F 4.11 0.29 -1.78"]}, "warnings_in_any_run_including_those_set_aside": {"cutoff_below_recommended": "The cutoff of 420 eV is below the recommended 500 eV.", "neb_end_point": "The last end point is at least 0.045 eV higher than another geometry on the same side of the energy maximum, so the barrier from this end point is underestimated."}, "run_times": ["a first look at one charge, with several r²SCAN relaxations side by side, in our DFT code (65 atoms): 99 s on 16 vCPUs (AMD EPYC).", "a stretch of the search, which is many r²SCAN relaxations and elastic bands, in our DFT code, 3 runs (65 to 257 atoms): 5,728 to 6,197 s each on 16 vCPUs (AMD EPYC).", "r²SCAN single point, in our DFT code, 2 runs (65 atoms): 13 to 17 s each on 16 vCPUs (AMD EPYC).", "r²SCAN single point, at the higher cutoff and on the finer mesh, in our DFT code, 6 runs (257 atoms): 86 to 103 s each on 16 vCPUs (AMD EPYC).", "relaxations in r²SCAN and then in HSE06, in our DFT code, 3 runs (65 atoms): 49 to 59 s each on 16 vCPUs (AMD EPYC).", "elastic bands in r²SCAN and then in HSE06, with their ends' relaxations, in our DFT code, 3 runs (65 atoms): 198 to 306 s each on 16 vCPUs (AMD EPYC).", "HSE06 single point, in our DFT code (65 atoms): 30 s on 16 vCPUs (AMD EPYC).", "r²SCAN single points that test a closed shell against spin-polarised states, in our DFT code, 3 runs (65 to 257 atoms): 39 to 167 s each on 16 vCPUs (AMD EPYC)."]}